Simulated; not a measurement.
{"material": "amorphous Ga₀.₇La₀.₃O₁.₅ on monolayer WS₂", "family": "amorphous insulators on monolayer channels", "design": {"channel": "WS2", "host": "Ga", "guest": "La", "share": 0.3, "nitrogen": 0}, "what": "one cell of amorphous Ga₀.₇La₀.₃O₁.₅", "formula": "Ga31La13O66", "method": "Quenched from the melt with the learned potential PET-MAD, which also gave the vibrations, and relaxed with its cell in r²SCAN (our DFT code). The gap with vibrations is from one snapshot, so its difference from the gap at rest is noisy. A gap is at Γ. It passes over one filled level for every 20 anions, and up to as many empty ones that are spread over fewer than ten atoms. The optical permittivity is from r²SCAN in VASP.", "check_against_measurements": {"summary": "This method failed its check, against 20 barriers for holes by photoemission on MoS₂ and WS₂ of one or more layers. A change of insulator was 1.31 eV off (root mean square), where 0.5 was allowed and predicting no change gives 1.28. The values were 1.0 eV off, and the worst, one each of TiO₂ and ZnO, 2.5 eV. Three changes of channel on silica were 0.95 eV off, against 0.57. Six conduction edges by internal photoemission were from 0.4 eV too low to 1.4 eV too high. These figures are from before hydrogen was tethered to the anions in the melt. The channel's gap, which the barrier for electrons subtracts, is unchecked, as are the density, the permittivity and the bonds.", "properties": {}}, "caveats": ["By our own rule, a cell is partly crystallised if its cations' strongest Bragg peak is over half a perfect crystal's. Glassy ones have 0.15 to 0.4 of it, and some lie between.", "The hybrid's gaps of these glasses can miss those of real films by about 2 eV either way. Silica's is 9.9 eV against a measured 8.9 (Afanas'ev and Stesmans, 2000)."], "quench_ps": 14.1, "partly_crystallised": false, "density_g_cm3": 5.122, "optical_permittivity_zz": 3.472, "gap_ev": {"r2scan": 3.169, "hse06": 4.228, "dielectric_dependent_pbe0": 5.321, "dielectric_dependent_pbe0_with_vibrations": 5.091}, "cations": {"Ga": {"anions_around": 4.161, "median_bond_angstrom": 1.86}, "La": {"anions_around": 6.846, "median_bond_angstrom": 2.493}}, "largest_force_left_ev_angstrom": 0.03, "structure_from_learned_potential": {"lattice_angstrom": [[11.769, 0.0, 0.0], [0.0, 11.769, 0.0], [0.0, 0.0, 11.769]], "sites_fractional": [["O", 0.4081, 0.8739, 0.7634], ["La", 0.1958, 0.8746, 0.7494], ["O", 0.0573, 0.7726, 0.6376], ["O", 0.2305, 0.5647, 0.9712], ["O", 0.2188, 0.0703, 0.8954], ["La", 0.8522, 0.5698, 0.116], ["Ga", 0.3515, 0.1368, 0.9585], ["La", 0.5638, 0.4622, 0.2751], ["Ga", 0.7343, 0.6779, 0.8631], ["O", 0.5597, 0.5147, 0.6775], ["Ga", 0.6028, 0.4559, 0.543], ["O", 0.5138, 0.3573, 0.4694], ["O", 0.6619, 0.3164, 0.8245], ["O", 0.3085, 0.6883, 0.2178], ["O", 0.8775, 0.1546, 0.6369], ["O", 0.4284, 0.5302, 0.1179], ["Ga", 0.0386, 0.446, 0.819], ["O", 0.4418, 0.1284, 0.8326], ["La", 0.8964, 0.8723, 0.9343], ["O", 0.7873, 0.7241, 0.0032], ["Ga", 0.8848, 0.0177, 0.7031], ["Ga", 0.361, 0.3597, 0.4413], ["Ga", 0.514, 0.9722, 0.0977], ["O", 0.7703, 0.0788, 0.2264], ["O", 0.5885, 0.1142, 0.0625], ["O", 0.6899, 0.5997, 0.2211], ["O", 0.4894, 0.8228, 0.1587], ["Ga", 0.0179, 0.4819, 0.367], ["O", 0.7468, 0.3836, 0.5397], ["O", 0.1561, 0.8623, 0.2629], ["La", 0.3713, 0.1637, 0.2518], ["Ga", 0.9956, 0.1657, 0.54], ["O", 0.0117, 0.1146, 0.9876], ["O", 0.1106, 0.8064, 0.9294], ["O", 0.1197, 0.6084, 0.3606], ["La", 0.1431, 0.9742, 0.0738], ["O", 0.5155, 0.0171, 0.2683], ["Ga", 0.5026, 0.8166, 0.8769], ["O", 0.2967, 0.0283, 0.6434], ["O", 0.1275, 0.2303, 0.6012], ["Ga", 0.2433, 0.106, 0.5221], ["O", 0.4412, 0.4648, 0.8843], ["O", 0.0086, 0.4469, 0.5232], ["O", 0.5701, 0.9284, 0.9533], ["Ga", 0.8692, 0.4753, 0.5917], ["Ga", 0.451, 0.3977, 0.0294], ["Ga", 0.8806, 0.891, 0.244], ["Ga", 0.1269, 0.9971, 0.3461], ["O", 0.7077, 0.5241, 0.8842], ["O", 0.5877, 0.5864, 0.4565], ["O", 0.736, 0.8761, 0.302], ["Ga", 0.102, 0.6533, 0.9745], ["O", 0.3253, 0.2104, 0.4462], ["Ga", 0.0762, 0.725, 0.2619], ["Ga", 0.9983, 0.2723, 0.0128], ["O", 0.3135, 0.6607, 0.7309], ["O", 0.9669, 0.9972, 0.3256], ["O", 0.4121, 0.7125, 0.9519], ["La", 0.4966, 0.7093, 0.6171], ["O", 0.9573, 0.9089, 0.1111], ["O", 0.2836, 0.0063, 0.3867], ["O", 0.1141, 0.3454, 0.0901], ["O", 0.6857, 0.2949, 0.3114], ["Ga", 0.0828, 0.1346, 0.8452], ["Ga", 0.9009, 0.7559, 0.6409], ["O", 0.604, 0.7296, 0.7957], ["O", 0.9031, 0.2207, 0.4207], ["O", 0.5986, 0.8419, 0.4998], ["O", 0.8448, 0.6287, 0.5629], ["O", 0.5864, 0.0269, 0.6785], ["La", 0.2321, 0.5027, 0.1827], ["O", 0.5907, 0.3747, 0.09], ["Ga", 0.6733, 0.9612, 0.5647], ["La", 0.3786, 0.8398, 0.3353], ["O", 0.1585, 0.1216, 0.2318], ["O", 0.0643, 0.6412, 0.1283], ["La", 0.7441, 0.6924, 0.3836], ["O", 0.8027, 0.0106, 0.8338], ["O", 0.9419, 0.2347, 0.183], ["O", 0.0555, 0.2912, 0.8584], ["La", 0.6386, 0.1089, 0.8649], ["Ga", 0.5798, 0.4521, 0.8149], ["O", 0.8583, 0.3471, 0.991], ["O", 0.8949, 0.4282, 0.7405], ["Ga", 0.9002, 0.1313, 0.2913], ["O", 0.2649, 0.4484, 0.5218], ["Ga", 0.1424, 0.3812, 0.5926], ["O", 0.8247, 0.9028, 0.6068], ["O", 0.9237, 0.7471, 0.2895], ["O", 0.3687, 0.373, 0.2828], ["O", 0.6921, 0.0866, 0.4596], ["O", 0.0952, 0.0508, 0.4936], ["Ga", 0.4332, 0.0226, 0.7155], ["Ga", 0.6619, 0.0124, 0.319], ["Ga", 0.0922, 0.2657, 0.2227], ["Ga", 0.3409, 0.594, 0.8672], ["O", 0.1228, 0.3719, 0.328], ["Ga", 0.7443, 0.2466, 0.4472], ["O", 0.0348, 0.0087, 0.7605], ["La", 0.7238, 0.2427, 0.1242], ["O", 0.3629, 0.2687, 0.0448], ["O", 0.3579, 0.0294, 0.0805], ["O", 0.994, 0.5508, 0.9233], ["La", 0.1893, 0.6351, 0.5614], ["Ga", 0.796, 0.3933, 0.8559], ["O", 0.3377, 0.7444, 0.5033], ["O", 0.8862, 0.5084, 0.2998], ["Ga", 0.4204, 0.692, 0.1074], ["O", 0.8579, 0.7358, 0.7869], ["O", 0.1424, 0.48, 0.713]]}, "structure_after_r2scan": {"lattice_angstrom": [[11.725, 0.111, -0.001], [0.111, 11.486, 0.083], [-0.001, 0.083, 12.092]], "sites_fractional": [["O", 0.4112, 0.8778, 0.7631], ["La", 0.1991, 0.8714, 0.7572], ["O", 0.0599, 0.7744, 0.6415], ["O", 0.2312, 0.5601, 0.9685], ["O", 0.2202, 0.0648, 0.8976], ["La", 0.8533, 0.5731, 0.1229], ["Ga", 0.3485, 0.1384, 0.9591], ["La", 0.5623, 0.4625, 0.2737], ["Ga", 0.7381, 0.6809, 0.8637], ["O", 0.5561, 0.5162, 0.672], ["Ga", 0.6003, 0.4587, 0.5402], ["O", 0.5162, 0.3565, 0.4671], ["O", 0.6631, 0.3158, 0.8214], ["O", 0.3055, 0.6863, 0.2113], ["O", 0.88, 0.1634, 0.6341], ["O", 0.4284, 0.5286, 0.1139], ["Ga", 0.0395, 0.4496, 0.8161], ["O", 0.4349, 0.135, 0.8322], ["La", 0.8979, 0.8786, 0.9357], ["O", 0.7893, 0.7242, 0.0011], ["Ga", 0.8847, 0.0264, 0.706], ["Ga", 0.3625, 0.3563, 0.4411], ["Ga", 0.5156, 0.9696, 0.0971], ["O", 0.7698, 0.071, 0.2354], ["O", 0.5943, 0.1093, 0.0646], ["O", 0.6919, 0.5981, 0.2232], ["O", 0.4891, 0.8186, 0.1554], ["Ga", 0.0208, 0.4808, 0.3726], ["O", 0.7474, 0.3868, 0.5381], ["O", 0.1563, 0.8601, 0.2586], ["La", 0.3673, 0.1595, 0.2535], ["Ga", 0.9966, 0.1679, 0.5378], ["O", 0.0135, 0.1132, 0.987], ["O", 0.1085, 0.8073, 0.9349], ["O", 0.1201, 0.6101, 0.3635], ["La", 0.1427, 0.971, 0.0763], ["O", 0.5141, 0.0137, 0.2691], ["Ga", 0.5023, 0.8168, 0.8758], ["O", 0.2959, 0.0265, 0.6419], ["O", 0.1304, 0.2248, 0.6009], ["Ga", 0.2428, 0.1003, 0.5188], ["O", 0.4455, 0.4686, 0.8824], ["O", 0.0098, 0.4421, 0.5247], ["O", 0.5674, 0.9272, 0.954], ["Ga", 0.8709, 0.4727, 0.5948], ["Ga", 0.4566, 0.399, 0.0247], ["Ga", 0.8734, 0.8943, 0.2401], ["Ga", 0.1258, 0.9945, 0.3434], ["O", 0.7082, 0.5248, 0.8773], ["O", 0.5879, 0.5902, 0.4517], ["O", 0.7342, 0.8685, 0.3093], ["Ga", 0.1005, 0.6497, 0.9768], ["O", 0.3287, 0.204, 0.4448], ["Ga", 0.0764, 0.7219, 0.2579], ["Ga", 0.0003, 0.274, 0.0086], ["O", 0.3063, 0.6686, 0.7337], ["O", 0.9658, 0.9903, 0.3266], ["O", 0.4048, 0.7173, 0.9497], ["La", 0.4989, 0.7182, 0.6172], ["O", 0.9504, 0.9148, 0.1102], ["O", 0.2825, 0.9987, 0.3853], ["O", 0.1089, 0.3452, 0.0918], ["O", 0.6882, 0.2968, 0.3092], ["Ga", 0.0841, 0.1323, 0.8473], ["Ga", 0.9032, 0.7599, 0.6466], ["O", 0.6041, 0.7286, 0.7968], ["O", 0.9019, 0.2227, 0.4209], ["O", 0.6007, 0.8486, 0.5076], ["O", 0.8483, 0.6317, 0.5688], ["O", 0.5851, 0.0362, 0.6803], ["La", 0.2334, 0.4953, 0.178], ["O", 0.5943, 0.3745, 0.09], ["Ga", 0.6739, 0.9689, 0.5703], ["La", 0.3785, 0.8309, 0.3311], ["O", 0.1578, 0.1188, 0.2305], ["O", 0.067, 0.6349, 0.1281], ["La", 0.7553, 0.6812, 0.3858], ["O", 0.8039, 0.0239, 0.8345], ["O", 0.9365, 0.2303, 0.1862], ["O", 0.0599, 0.2925, 0.8597], ["La", 0.6322, 0.1114, 0.8665], ["Ga", 0.5813, 0.4568, 0.8081], ["O", 0.856, 0.3419, 0.9891], ["O", 0.8955, 0.4287, 0.7414], ["Ga", 0.8972, 0.13, 0.2986], ["O", 0.2658, 0.4446, 0.523], ["Ga", 0.1452, 0.3785, 0.5963], ["O", 0.8252, 0.9104, 0.6136], ["O", 0.9214, 0.7431, 0.2737], ["O", 0.3694, 0.3715, 0.2859], ["O", 0.6892, 0.09, 0.4601], ["O", 0.0945, 0.0515, 0.4858], ["Ga", 0.431, 0.0307, 0.7154], ["Ga", 0.6579, 0.0077, 0.3272], ["Ga", 0.0843, 0.2643, 0.2219], ["Ga", 0.3381, 0.5961, 0.8654], ["O", 0.1229, 0.3693, 0.3233], ["Ga", 0.7424, 0.251, 0.4456], ["O", 0.0337, 0.009, 0.7641], ["La", 0.7267, 0.2373, 0.1253], ["O", 0.3627, 0.273, 0.0418], ["O", 0.3583, 0.0303, 0.0807], ["O", 0.9933, 0.55, 0.9225], ["La", 0.1906, 0.6372, 0.5607], ["Ga", 0.7977, 0.391, 0.8556], ["O", 0.343, 0.738, 0.4991], ["O", 0.887, 0.511, 0.3093], ["Ga", 0.4155, 0.6921, 0.1012], ["O", 0.8597, 0.7423, 0.7891], ["O", 0.1419, 0.4814, 0.7103]]}, "run_times": ["r²SCAN and HSE06 on the channel in our DFT code, 2 runs (3 to 12 atoms): 22 to 28 s each on 16 vCPUs (AMD EPYC, Intel Xeon).", "melt, quench and vibrations of the glass with PET-MAD, 6 runs (110 atoms): 2,266 to 2,457 s each on 4 vCPUs (AMD EPYC).", "r²SCAN relaxation of the glass in our DFT code, 6 runs (110 atoms): 172 to 294 s each on 16 vCPUs (AMD EPYC, Intel Xeon).", "levels of the glass in our DFT code, once with HSE06 and twice with dielectric-dependent PBE0, 6 runs (110 atoms): 344 to 837 s each on 16 vCPUs (AMD EPYC, Intel Xeon).", "melt and quench of the film with PET-MAD, 16 runs (137 atoms): 1,818 to 2,913 s each on 4 vCPUs (AMD EPYC).", "relaxation of the sheet on the film with PET-MAD and D3, 16 runs (173 atoms): 175 to 677 s each on 4 vCPUs (AMD EPYC, Intel Xeon).", "r²SCAN+rVV10 relaxation of the stack in our DFT code, 16 runs (173 atoms): 71 to 348 s each on 16 vCPUs (AMD EPYC, Intel Xeon)."]}